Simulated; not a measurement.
{"step": "HCN* → CH* + N*", "face": "D0₂₃-ZrAl₃(110)", "about": "Part of a network of reactions for the thermal atomic layer deposition of ZrAl3 on itself. The slab was cut from the crystal at rev-vdW-DF2's lattice (a = 4.007, c = 17.296 Å), and is 8.6 Å thick, with its lowest 57% of atoms held and Al outermost. In rev-vdW-DF2 it had the lowest surface energy of 26 endings of 5 low-index faces that aren't polar, each in its smallest cell, at chemical potentials midway between those of the film's equilibria with its two neighbouring solids. In rev-vdW-DF2's tests of this slab with Cl, CO and an adatom, a finer k-mesh than the energies' moved an energy of adsorption by up to 0.03 eV (1.9%), a wider cell (where the site was the same) by 0.01 eV (0.7%), and more held layers by 0.05 eV (3.6%), where the percentages are of those energies' mean size. The film is taken to be this form of the crystal, though it may grow in another, or be amorphous.", "method": "Plane-wave PAW DFT in our DFT code. rev-vdW-DF2 made the structures and vibrations, from starts that learned potentials proposed, and r²SCAN+rVV10, optB88-vdW and RPBE are single points on those structures. optB88-vdW is close kin to rev-vdW-DF2, so their agreement shows little, and RPBE has no dispersion, so it binds large fragments too weakly. A star marks what is adsorbed. Each fragment is alone in its cell on a clean face, where a film that grows is crowded and rough. Energies are electronic, with no zero-point energy unless they say so. The slab is Al66Zr18, with its lowest 48 atoms held, in a cell of 1.47 nm² by 22.5 Å, with a dipole correction. Its k-mesh is 2×2 shifted for structures and 3×3 shifted for energies, which are extrapolated from a Gaussian smearing of 0.2 eV. Each energy had a search for lower electronic states. rev-vdW-DF2's also tested for a magnet, and the other methods have spin only where it found one. Wavenumbers are with the slab held still, so by the reduced mass the stretch of a bond to one of its atoms is too low, by up to about half where that atom is much the lighter. Reactants and products are each at their lowest found, and apart, from runs that aren't among those timed here. Free molecules and solids were relaxed in rev-vdW-DF2 too, in cells and meshes of their own, and each method has one cutoff for them and the slab. Atoms count as bonded within 1.22 times the sum of their covalent radii plus 0.1 Å, and hollows of different stacking aren't told apart.", "search": "The learned potential PET-MAD began 18 scans and 40 guesses with the bonds half made, and refined the lowest, which it also tried at 24 other places. Another learned potential climbed from 32 copies of the lowest tops. DFT tried 2 of the lowest paths, and a lower one may exist. Moves between sites and conformers are taken to be faster than the step. One calculator jumped between all these structures, which is the likely cause of any warning on its trajectory's energy.", "known_errors": ["Against 15 barriers of small molecules on Ru, Rh, Ir and NiAl, derived from measurements (three are those of functionals that match molecular beams, one of them RPBE), the mean absolute error was 0.41 eV (46% of the mean size) in rev-vdW-DF2, 0.50 (55%) in r²SCAN+rVV10, 0.35 (39%) in optB88-vdW and 0.16 (18%) in RPBE. On average rev-vdW-DF2 put the 7 from the gas 0.56 eV (77%) too low, the 5 splittings on the surface 0.29 eV (31%) too low and the 3 recombinations 0.28 eV (22%) too high. In rev-vdW-DF2, 29 differences between them of over 0.2 eV (0.87 on average) were 58% off, and 86% had the right sign. So rev-vdW-DF2 missed our pass mark (0.2 eV and 25%, with differences under 50% off and 85% right in sign). RPBE met it. Trends between faces are barely tested. No measured case had a halogen, a precursor or a large ligand, or was on Mo or a silicide.", "A random 162 steps were searched again on PET-MAD alone, about three times as hard and from another seed. In rev-vdW-DF2 its top was over 0.1 eV lower (about 14% of a typical barrier) in 24, and that much higher in 11. Only 10 of the lower ones were converged saddles that lead to the products, and those were at most 0.5 eV lower.", "As a test of the program alone, VASP made r²SCAN+rVV10 single points on the same structures for 1099 steps of smaller fragments without spin. Its barriers differed from our DFT code's by a mean 0.004 eV (0.6% of their mean size), and by at most 0.03."], "outcome": "The top is a saddle that was converged on DFT's forces, with a negative curvature along its mode. DFT relaxations from its two sides gave the structures before and after it. Those could stop at 0.05 eV/Å, so either may be a shelf and no true minimum.", "top_above_the_reactants_eV": {"rev-vdW-DF2": 0.58, "r²SCAN+rVV10": 0.58, "optB88-vdW": 0.53, "RPBE": 0.61, "range": "0.08 eV, 14% of their mean size (0.05 eV without RPBE)"}, "top_above_the_free_molecule_eV": {"rev-vdW-DF2": -1.29, "r²SCAN+rVV10": -1.32, "optB88-vdW": -1.33, "RPBE": -0.5, "range": "0.83 eV, 75% of their mean size (0.04 eV without RPBE)", "signs": "agree"}, "reaction_energy_eV": {"rev-vdW-DF2": -0.84, "r²SCAN+rVV10": -1.13, "optB88-vdW": -0.99, "RPBE": -0.76, "range": "0.37 eV, 40% of their mean size (0.29 eV without RPBE)", "signs": "agree"}, "rates": {"about": "By transition-state theory, at kT/h over the highest in free energy of the top and the two sides, with no tunnelling, diffusion or count of equivalent paths. Where two fragments meet, a constant is per site, and is to be multiplied by both coverages. The adsorbate's atoms vibrate harmonically on a rigid slab, with imaginary modes and those under 50 cm⁻¹ raised to that, which understates the entropy of what is loosely bound.", "°C": [200, 300, 400], "forward": {"rev-vdW-DF2_zero_point_change_to_the_top_eV": -0.05, "rev-vdW-DF2_prefactor_over_the_top_at_300_°C_per_s": "8.5e+12", "log10_rate_constant_per_s": {"rev-vdW-DF2": [7.2, 8.2, 9.0], "r²SCAN+rVV10": [7.3, 8.3, 9.0], "optB88-vdW": [7.8, 8.8, 9.4], "RPBE": [6.9, 8.0, 8.8], "range": [0.9, 0.8, 0.6], "range_without_RPBE": [0.6, 0.6, 0.4]}}, "backward": {"rev-vdW-DF2_zero_point_change_to_the_top_eV": -0.01, "rev-vdW-DF2_prefactor_over_the_top_at_300_°C_per_s": "2.1e+12", "log10_rate_constant_per_s": {"rev-vdW-DF2": [-2.8, -0.1, 1.7], "r²SCAN+rVV10": [-5.7, -2.6, -0.3], "optB88-vdW": [-3.7, -0.9, 1.1], "RPBE": [-2.2, 0.3, 2.1], "range": [3.5, 2.9, 2.4], "range_without_RPBE": [2.9, 2.5, 2.0]}}, "from_the_gas": {"about": "Of an ideal gas that is trapped at every collision, and then either leaves or takes this step, on 15 sites a nm².", "collisions_per_site_and_s_at_10_Pa": [16000.0, 14000.0, 13000.0], "log10_chance_per_collision": {"rev-vdW-DF2": [0.0, 0.0, 0.0], "r²SCAN+rVV10": [0.0, 0.0, 0.0], "optB88-vdW": [0.0, 0.0, 0.0], "RPBE": [0.0, -0.1, -0.4], "range": [0.0, 0.1, 0.4], "range_without_RPBE": [0.0, 0.0, 0.0]}}}, "in_rev-vdW-DF2": {"apart": {"HCN*": "C to 2 Al and 1 Zr; N to 2 Al and 1 Zr", "CH*": "C to 2 Al and 2 Zr", "N*": "N to 2 Al and 2 Zr"}, "along_the_path": {"before": {"eV_against_the_top_on_the_structures_mesh": -0.53, "parting_C1–N3_Å": 1.45, "bonded": "C to 2 Al and 1 Zr; N to 2 Al and 1 Zr"}, "top": {"eV_against_the_top_on_the_structures_mesh": 0.0, "parting_C1–N3_Å": 2.01, "bonded": "C to 2 Al and 1 Zr; N to 2 Al and 1 Zr"}, "after": {"eV_against_the_top_on_the_structures_mesh": -1.09, "parting_C1–N3_Å": 3.62, "bonded": "C to 2 Al and 2 Zr; N to 2 Al and 1 Zr"}}, "at_the_top": {"bonds_to_the_slab_Å": {"C1–Al(s)": [2.06, 2.06], "C1–Zr(s)": [2.3], "N3–Al(s)": [1.88, 1.88], "N3–Zr(s)": [2.2]}, "own_bonds_Å": {"C1–H2": 1.1}, "bader_charge_e": -3.1, "bader_charges_e": {"C1": -1.39, "H2": 0.08, "N3": -1.79}, "work_function_eV": {"clean": 4.21, "with_it": 4.23}, "d_band_centre_of_the_bonded_atoms_when_clean_eV": 1.24, "largest_move_of_a_slab_atom_Å": 0.21, "wavenumbers_cm-1": "392i 363 398 428 471 555 614 787 3047", "structure_Å": "C1 0.00 0.00 0.74; H2 -0.10 0.10 1.83; N3 -1.41 1.39 0.38; Zr(s) -0.53 0.52 -1.44; Al(s) 1.95 0.18 0.09; Al(s) -0.15 -1.95 0.09; Al(s) -3.15 0.92 -0.16; Al(s) -0.97 3.13 -0.16"}}, "notes": ["No barrier was sought between the gas and its adsorbed state."], "run_times": ["a search for a fragment's poses with the learned potential PET-MAD (87 atoms): 182 s on 16 vCPUs (Intel Xeon).", "a search for a step's saddles with the learned potential PET-MAD (87 atoms): 343 s on 16 vCPUs (AMD EPYC).", "rev-vdW-DF2 search for a saddle and its ends in our DFT code, with the learned potential PET-MAD choosing the steps (87 atoms): 705 s on 16 vCPUs (Intel Xeon).", "rev-vdW-DF2 relaxation of a slab in our DFT code (84 atoms): 34 s on 16 vCPUs (Intel Xeon).", "rev-vdW-DF2 single point on a slab in our DFT code, with a search for lower electronic states, 3 runs (84 to 87 atoms): 20 to 526 s each on 16 vCPUs (AMD EPYC, Intel Xeon).", "r²SCAN+rVV10 single point on a slab in our DFT code, with a search for lower electronic states, 2 runs (84 to 87 atoms): 74 to 132 s each on 16 vCPUs (AMD EPYC).", "optB88-vdW single point on a slab in our DFT code, with a search for lower electronic states, 2 runs (84 to 87 atoms): 37 to 95 s each on 16 vCPUs (AMD EPYC, Intel Xeon).", "RPBE single point on a slab in our DFT code, with a search for lower electronic states, 2 runs (84 to 87 atoms): 24 to 25 s each on 16 vCPUs (AMD EPYC).", "searches for saddles and their ends with a learned potential, and not DFT (87 atoms): 9 s on one shared H100.", "rev-vdW-DF2 force constants of an adsorbate by finite differences in our DFT code (87 atoms): 218 s on 16 vCPUs (AMD EPYC)."]}